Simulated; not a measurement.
{"subject": "InGaZnO₄ with Ta on 25% of the In sites (3.1×10²¹ cm⁻³)", "series": ["Dopants on 25% of the In sites of InGaZnO₄ (3.1×10²¹ cm⁻³)", "Ta on In in InGaZnO₄"], "host": {"name": "InGaZnO₄", "space_group": "R3m", "conventional_vectors_ang": {"a": [-1.655, 2.867, 0.0], "b": [3.311, 0.0, 0.0], "c": [0.0, 0.0, -25.765]}, "about": "Its lattice was relaxed beforehand in our DFT code, with r²SCAN. It's a crystal with its Ga and Zn in separate layers. Real IGZO has those mixed, and in transistors is mostly amorphous.", "conduction_edge_at": "Γ", "valence_edge_at": "0.33 of the way from Γ to Z"}, "cell": {"about": "One neutral dopant in a periodic cell with the undoped lattice, so the dopants form an ordered array, all of them substitutional, with no pairs, clusters or compensating defects. It doesn't show whether so much can be dissolved, or how much of it would be active in a real sample. In particular, one neutral dopant can't form a negative DX centre by taking another's electron.", "formula": "Zn4In3Ga4O16Ta", "nearest_dopants_apart_ang": 6.6, "vectors_ang": [[-3.311, 5.734, 0.0], [6.621, 0.0, 0.0], [0.0, -3.823, -8.588]]}, "structure": {"method": "r²SCAN in VASP 6.6.1 (our patched build), on a k-mesh of 4×4×4, shifted off Γ, with our own optimiser. PBEsol first relaxed 6 starts with no symmetry in a cell of 63 atoms: the dopant on its site, with its neighbours moved out or in, with a bond broken in either of two ways, and shaken. r²SCAN then relaxed the lowest few there, each with the symmetry that it nearly had, and the best once more with no symmetry and a bond stretched. That search was repeated in a cell of 28 atoms, where free electrons cost more, and its best form, if new, was tried too. The lowest, and up to five others that might be lower at this concentration, were then relaxed in this cell. A form with less symmetry is taken only if it's lower by about 0.03 eV. In r²SCAN, a dopant whose valence differs from the replaced atom's began with a moment, and unless one is given lost it, or was lower without it. A hybrid's own relaxation, which wasn't run, might trap a carrier that this leaves free.", "known_error": "The search can miss a lower form for a dopant with two or more spare electrons. ", "site": "In site, beside 6 O", "point_group": "3m", "keeps_the_site's_symmetry": true, "dopant's_move_ang": 0.05, "bonds_ang": ["O 2.068", "O 2.068", "O 2.068", "O 2.076", "O 2.076", "O 2.076"], "moment_bohr_magnetons": 1.04, "the_replaced_atom's_bonds_ang": ["O 2.185", "O 2.185", "O 2.185", "O 2.191", "O 2.191", "O 2.191"], "atoms_near_the_dopant_ang": ["Ta 0.000 0.000 0.000", "O 0.000 -1.815 0.991", "O 1.572 0.908 0.992", "O -1.572 0.908 0.992", "O 1.537 -0.888 -1.076", "O -1.537 -0.888 -1.076", "O 0.000 1.775 -1.076", "O 0.000 0.000 -3.191"]}, "lattice_strain": {"method": "r²SCAN in VASP 6.6.1 (our patched build): the doped cell's stress, less the undoped cell's and corrected for the plane waves' cutoff and the forces left on its atoms, over the host's stiffness. This is the strain that would free the cell, to first order, averaged over the dopant's orientations. It includes the free carriers' own effect. The bands below are at the undoped lattice, and the gap's further change is the undoped host's under this strain, in r²SCAN.", "known_error": "Against measured lattices, for 17 dopants in Si, Ge, diamond, GaAs, GaSb and two oxides, the median error in the strain over the dopants' density was 0.25 Å³, or 9%, with every sign right, which passed our check. In those oxides, Nb's in SrTiO₃ was 1% too large, and Sn's in In₂O₃ 37% too small. It has no layered host. ", "mean_linear_strain_percent": 0.346, "by_axis_percent": {"across c": 0.49, "along c": 0.057}, "linear_strain_over_the_dopants'_density_ang3": 1.13, "gap's_further_change_eV": -0.033}, "bands": {"method": "Each method is a self-consistent run in VASP 6.6.1 (our patched build) on the structure above, with a Gaussian smearing of 0.08 eV and no spin–orbit coupling. Our own script unfolds its orbitals by projecting them on the host's Bloch states. A doped cell's band edge is where most of the weight of the host's edge state has gone, so the dopant's own states may lie in the gap beyond it. Where the dopant splits degenerate states, an edge or valley is the mean of those that fold onto one k-point of the cell. Changes are from the same cell with no dopant, and an edge's own shift is against the mean potential at the cores of the host's atoms beyond the dopant's neighbours. A share on an atom is that of the weight within all the atoms' spheres. Carriers count as free where over half of their orbital (or 35%, if that gives a whole number of them) lies on the host's few states nearest the edge, or nearly all on its nearest dozen, and the edge itself holds some. Two filled orbitals that share one such state evenly count as one. The plane waves reach 430 eV, with the PAW files Ga_d_GW, In_d_GW, O_GW, Ta_pv and Zn_GW. The undoped host's Fermi surface for that many carriers comes from fine k-meshes of its primitive cell, in the same method, at 0 K, and gives the rigid bands' values. The unfolded band's shift and slope at 2 pairs of k-points then give the values with the dopant, and those with the same carriers in a uniform background in its place. Those points lie away from the array's Bragg planes, on HSE06's surface for the nearest of 0.5, 1, 2 or 3 carriers in the cell. An ordered array also slows an orbital just by mixing in the host's states that it folds nearby, as a random alloy wouldn't. So the slope is divided by that which the same mixture of up to 14 of the nearest would have in the rigid bands. The Fermi level and the edges keep the array's repulsion between those states, except among nearly level ones, whose mean is taken. The optical mass is ne²/ε₀ωp², with ωp unscreened, so a measured plasma edge lies lower by about √ε∞. It has no enhancement by phonons. None of these functionals has the carriers' dynamical screening, which narrows a real doped crystal's gap, and only the hybrid has part of their exchange. The absorption edge is the lowest vertical transition that the carriers don't block, whether or not it's allowed, with no excitons or band tails. The band that holds no carriers is taken to shift as its edge does. Levels are from the doped cell's valence edge, and their ranges are over the k-points that were run. The dopant's own are the states with over a quarter of their weight on it, within the energies that were looked at.", "known_error": "The masses missed our check against measured plasma energies: for 10 pairs of host and dopant, HSE06's median error was 32%, and the meta-GGAs' 19 to 34%. In HSE06, Mo in In₂O₃ got no mass, and counts as a miss. P in Ge was within 1%, Sn in In₂O₃ about 10% too light, C in GaAs 45% too heavy, and Nb in SrTiO₃ 65% too light. Two labs' masses for Al in ZnO themselves differ by a factor of 1.8. The rise of the absorption edge, or of the Fermi level over the valence edge, missed our check: for 10 donors in oxides and GaN, HSE06's was always above the measured one, by a median of 0.24 eV, or 82%, and the meta-GGAs' by 0.23 to 0.29 eV. It had the right order in 39 of the 41 pairs of one lab's samples that differ by over 0.05 eV. The gap's narrowing by carriers missed our check: for Si in β-Ga₂O₃ and Zn in GaAs, HSE06 gave only about 12% of that inferred from measurements, and the meta-GGAs about 5%. Which of a dopant's carriers are bound, and its own levels, weren't checked against measurements, and one dopant in a cell can't be a mixture of charge states. Mo on 6.25% of In₂O₃'s In sites has no free electrons here in HSE06, though measured Mo-doped films have 2 to 5×10²⁰ cm⁻³. In our tests on F in ZnO and Al in Si, a cutoff of 620 eV with finer grids moved the meta-GGAs' change of gap, Fermi level and mass by at most 1%. For Al in 54 atoms of Si, a finer k-mesh moved HSE06's by 3%, 1% and under 1%. The array's shape matters. For 147 dopants in two shapes of cell, scaled to one concentration, r²SCAN's change of gap differed by a median of 0.012 eV (28% of it), and for one in ten by over 0.04 eV, or more than its own size. Between two shapes of cell, for 120 donors and acceptors in r²SCAN, the dopant's effect on the Fermi level differed by a median of 0.006 eV (2% of its depth), and for one in ten by over 0.04 eV (9%). Its effect on the mass differed by under 4% of the mass for nine in ten. ", "HSE06, a screened hybrid": {"k_mesh": "3×3×3, through Γ", "spin": "It was started with a moment, and the array's moments are all parallel. An edge's level is the two spins' mean.", "outcome": "Each dopant gives 1 free electron to the host's conduction band, or 3.1×10²¹ cm⁻³.", "moment_bohr_magnetons": {"cell": 0.92, "in_the_dopant's_sphere": 0.72, "in_its_neighbours'": -0.02}, "undoped_gap_eV": 2.996, "gap_change_eV": -0.296, "conduction_edge": {"shift_eV": -0.259, "weight_kept_percent": 77, "on_the_dopant_percent": 12.0, "split_in_the_majority_spin_between": [{"shift_eV": -0.344, "weight_percent": 77}, {"shift_eV": 0.486, "weight_percent": 21}], "minority_spin_over_majority_eV": 0.17}, "valence_edge": {"shift_eV": 0.037, "weight_kept_percent": 98, "on_the_dopant_percent": 0.1, "minority_spin_over_majority_eV": -0.001}, "free_electrons": {"with_the_dopant": {"fermi_level_above_the_conduction_edge_eV": 2.024, "fermi_level_above_the_valence_edge_eV": 4.724, "absorption_edge's_rise_eV": 1.73, "optical_mass_in_electron_masses": 0.733, "unscreened_plasma_energy_eV": 2.4}, "undoped_in_a_uniform_background": {"gap_change_eV": -0.244, "fermi_level_above_the_conduction_edge_eV": 2.116, "absorption_edge's_rise_eV": 1.874, "optical_mass_in_electron_masses": 0.607, "unscreened_plasma_energy_eV": 2.64}, "undoped_with_rigid_bands": {"fermi_level_above_the_conduction_edge_eV": 2.006, "absorption_edge's_rise_eV": 2.008, "optical_mass_in_electron_masses": 0.634, "optical_mass_by_axis": {"across c": 0.532}, "unscreened_plasma_energy_eV": 2.58, "states_at_the_fermi_level_per_eV_cm3": 3.2e+21}}, "band_at_the_fermi_surface": {"slope_over_the_undoped_band's": 0.86, "at_each_pair_of_k_points": [0.81, 0.91], "with_only_the_seven_nearest_put_down_to_the_array": 0.86, "with_the_array's_own_slowing": 0.83, "weight_kept_percent": 80, "on_the_dopant_percent": 11.0, "mostly_in_its_shell": "d", "on_the_replaced_atom_when_undoped_percent": 5.7}, "dopant's_own_levels": [{"shell": "d", "lies": "in the conduction band", "spin": "majority", "mean_eV": 3.5, "range_eV": [3.44, 3.64], "filled_percent": 100, "on_the_dopant_percent": 73}, {"shell": "d", "lies": "in the conduction band", "spin": "majority", "mean_eV": 5.36, "range_eV": [5.01, 5.59], "filled_percent": 0, "on_the_dopant_percent": 65}, {"shell": "d", "lies": "in the conduction band", "spin": "minority", "mean_eV": 5.41, "range_eV": [5.27, 5.62], "filled_percent": 0, "on_the_dopant_percent": 51}, {"shell": "d", "lies": "in the conduction band", "spin": "minority", "mean_eV": 6.19, "range_eV": [5.89, 6.56], "filled_percent": 0, "on_the_dopant_percent": 54}], "energies_looked_at_eV": [-1.1, 6.2], "notes": ["The dopant's effect on the Fermi level's depth is uncertain. Against the uniform background it's -0.09 eV by the sampled k-points, but -0.01 eV by the two cells' own k-meshes, of a depth of 2.02 eV."]}, "r²SCAN, a meta-GGA": {"k_mesh": "6×6×6, shifted off Γ", "spin": "It was started with a moment, and the array's moments are all parallel. An edge's level is the two spins' mean.", "outcome": "The dopant mixes so strongly with the host's conduction band that its electrons are neither clearly free nor clearly bound, so they are given no number, Fermi level or mass.", "moment_bohr_magnetons": {"cell": 0.95, "in_the_dopant's_sphere": 0.68, "in_its_neighbours'": -0.02}, "undoped_gap_eV": 1.748, "gap_change_eV": 0.003, "conduction_edge": {"shift_eV": 0.047, "weight_kept_percent": 93, "on_the_dopant_percent": 4.7, "minority_spin_over_majority_eV": 0.091}, "valence_edge": {"shift_eV": 0.043, "weight_kept_percent": 97, "on_the_dopant_percent": 0.1, "minority_spin_over_majority_eV": 0.001}, "dopant's_own_levels": [{"shell": "d", "lies": "in the conduction band", "spin": "majority", "mean_eV": 3.3, "range_eV": [2.41, 3.94], "filled_percent": 71, "on_the_dopant_percent": 60}, {"shell": "d", "lies": "in the conduction band", "spin": "majority", "mean_eV": 4.01, "range_eV": [3.65, 4.38], "filled_percent": 0, "on_the_dopant_percent": 63}, {"shell": "d", "lies": "in the conduction band", "spin": "minority", "mean_eV": 4.61, "range_eV": [3.87, 5.46], "filled_percent": 0, "on_the_dopant_percent": 54}], "energies_looked_at_eV": [-1.1, 5.3]}, "TASK, a meta-GGA made for band gaps": {"k_mesh": "6×6×6, shifted off Γ", "spin": "It was started with a moment, and the array's moments are all parallel. An edge's level is the two spins' mean.", "outcome": "States that aren't host-like lie at the Fermi level and pin it, so each dopant gives about 0.79 free electrons to the host's conduction band, or 2.4×10²¹ cm⁻³. That is our estimate of what the band holds once it has one Fermi level with those states, whose own levels are held fixed. The run's coarse k-mesh counts 0.82. It's more sensitive still to the dopant's bonds, which are r²SCAN's in every method. ", "moment_bohr_magnetons": {"cell": 1.19, "in_the_dopant's_sphere": 0.87, "in_its_neighbours'": -0.1}, "undoped_gap_eV": 2.669, "gap_change_eV": -0.066, "conduction_edge": {"shift_eV": -0.035, "weight_kept_percent": 83, "on_the_dopant_percent": 9.2, "split_in_the_majority_spin_between": [{"shift_eV": -0.145, "weight_percent": 83}, {"shift_eV": 0.693, "weight_percent": 14}], "minority_spin_over_majority_eV": 0.218}, "valence_edge": {"shift_eV": 0.031, "weight_kept_percent": 97, "on_the_dopant_percent": 0.1, "minority_spin_over_majority_eV": 0.002}, "free_electrons": {"with_the_dopant": {"fermi_level_above_the_conduction_edge_eV": 1.683, "fermi_level_above_the_valence_edge_eV": 4.286, "absorption_edge's_rise_eV": 1.621}, "undoped_with_rigid_bands": {"fermi_level_above_the_conduction_edge_eV": 1.69, "absorption_edge's_rise_eV": 1.702, "optical_mass_in_electron_masses": 0.617, "optical_mass_by_axis": {"across c": 0.513}, "unscreened_plasma_energy_eV": 2.33, "states_at_the_fermi_level_per_eV_cm3": 2.8e+21}}, "dopant's_own_levels": [{"shell": "d", "lies": "in the conduction band", "spin": "majority", "mean_eV": 3.41, "range_eV": [2.76, 3.72], "filled_percent": 100, "on_the_dopant_percent": 69}, {"shell": "d", "lies": "in the conduction band", "spin": "majority", "mean_eV": 4.47, "range_eV": [4.07, 4.87], "filled_percent": 12, "on_the_dopant_percent": 65}, {"shell": "d", "lies": "in the conduction band", "spin": "majority", "mean_eV": 4.63, "range_eV": [4.24, 4.96], "filled_percent": 3, "on_the_dopant_percent": 69}, {"shell": "d", "lies": "in the conduction band", "spin": "minority", "mean_eV": 5.91, "range_eV": [4.99, 7.43], "filled_percent": 0, "on_the_dopant_percent": 51}], "energies_looked_at_eV": [-1.2, 6.1], "notes": ["We couldn't follow the unfolded band at the sampled k-points, where the dopant mixes strongly with it or another band crosses it, so it's given no mass, and its Fermi level takes the host's band as rigid beyond the edge.", "The dopant's effect on the Fermi level's depth is uncertain, as another method's note shows."]}, "LAK, a meta-GGA made for gaps and bonding": {"k_mesh": "6×6×6, shifted off Γ", "spin": "It was started with a moment, and the array's moments are all parallel. An edge's level is the two spins' mean.", "outcome": "Each dopant gives 1 free electron to the host's conduction band, or 3.1×10²¹ cm⁻³.", "moment_bohr_magnetons": {"cell": 0.95, "in_the_dopant's_sphere": 0.7, "in_its_neighbours'": -0.01}, "undoped_gap_eV": 1.981, "gap_change_eV": -0.001, "conduction_edge": {"shift_eV": 0.049, "weight_kept_percent": 89, "on_the_dopant_percent": 6.8, "split_in_the_majority_spin_between": [{"shift_eV": -0.01, "weight_percent": 89}, {"shift_eV": 0.98, "weight_percent": 9}], "minority_spin_over_majority_eV": 0.118}, "valence_edge": {"shift_eV": 0.051, "weight_kept_percent": 97, "on_the_dopant_percent": 0.1, "minority_spin_over_majority_eV": 0.001}, "free_electrons": {"undoped_in_a_uniform_background": {"gap_change_eV": 0.034, "fermi_level_above_the_conduction_edge_eV": 1.961, "absorption_edge's_rise_eV": 1.998, "optical_mass_in_electron_masses": 0.641, "unscreened_plasma_energy_eV": 2.57}, "undoped_with_rigid_bands": {"fermi_level_above_the_conduction_edge_eV": 1.952, "absorption_edge's_rise_eV": 1.954, "optical_mass_in_electron_masses": 0.642, "optical_mass_by_axis": {"across c": 0.554}, "unscreened_plasma_energy_eV": 2.57, "states_at_the_fermi_level_per_eV_cm3": 3.4e+21}}, "dopant's_own_levels": [{"shell": "d", "lies": "in the conduction band", "spin": "majority", "mean_eV": 3.33, "range_eV": [2.47, 4.16], "filled_percent": 71, "on_the_dopant_percent": 64}, {"shell": "d", "lies": "in the conduction band", "spin": "majority", "mean_eV": 4.22, "range_eV": [3.89, 4.59], "filled_percent": 0, "on_the_dopant_percent": 64}, {"shell": "d", "lies": "in the conduction band", "spin": "minority", "mean_eV": 4.95, "range_eV": [4.12, 6.07], "filled_percent": 0, "on_the_dopant_percent": 53}], "energies_looked_at_eV": [-1.1, 5.5], "notes": ["We couldn't follow the unfolded band at the sampled k-points, where the dopant mixes strongly with it or another band crosses it, so it's given no Fermi level or mass."]}}, "run_times": ["PBEsol relaxation of a doped cell in VASP, 12 runs (28 to 63 atoms): 172 to 1,301 s each on 8 vCPUs (AMD EPYC, Intel Xeon).", "r²SCAN relaxation of a doped cell in VASP, 8 runs (28 to 63 atoms): 985 to 9,919 s each on 32 vCPUs (AMD EPYC, Intel Xeon).", "r²SCAN relaxation of a doped cell in VASP, 3 runs (28 atoms): 3,634 to 5,690 s each on 16 vCPUs (AMD EPYC).", "r²SCAN stress of the doped cell in VASP (28 atoms): 1,610 s on 16 vCPUs (AMD EPYC).", "r²SCAN stress of the undoped cell in VASP (28 atoms): 1,023 s on 16 vCPUs (AMD EPYC).", "r²SCAN bands of the doped cell in VASP (28 atoms): 1,301 s on 16 vCPUs (Intel Xeon).", "r²SCAN bands of the undoped cell in VASP (28 atoms): 681 s on 16 vCPUs (AMD EPYC).", "r²SCAN bands of the undoped cell with carriers in a uniform background in VASP (28 atoms): 618 s on 16 vCPUs (AMD EPYC).", "TASK bands of the doped cell in VASP (28 atoms): 1,551 s on 16 vCPUs (AMD EPYC).", "TASK bands of the undoped cell in VASP (28 atoms): 800 s on 16 vCPUs (Intel Xeon).", "TASK bands of the undoped cell with carriers in a uniform background in VASP (28 atoms): 610 s on 16 vCPUs (AMD EPYC).", "LAK bands of the doped cell in VASP (28 atoms): 1,497 s on 16 vCPUs (AMD EPYC).", "LAK bands of the undoped cell in VASP (28 atoms): 643 s on 16 vCPUs (AMD EPYC).", "LAK bands of the undoped cell with carriers in a uniform background in VASP (28 atoms): 654 s on 16 vCPUs (AMD EPYC).", "HSE06 bands of the doped cell in VASP (28 atoms): 5,525 s on 32 vCPUs (AMD EPYC).", "HSE06 bands of the undoped cell in VASP (28 atoms): 2,366 s on 32 vCPUs (AMD EPYC).", "HSE06 bands of the undoped cell with carriers in a uniform background in VASP (28 atoms): 2,464 s on 32 vCPUs (AMD EPYC)."]}